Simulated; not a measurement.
{"film": "amorphous In–Ga oxide (In:Ga = 1:2)", "defect": "one H in an oxygen vacancy", "method": "Plane-wave PAW DFT in VASP 6.6.1, with the potentials In_d, Ga_d_GW, Zn, O and H, at 450 eV, in a periodic amorphous cell of about 72 metal atoms, made self-consistent at the one k-point (¼, ¼, ¼). Each run begins with a rough one in PBEsol, which in a charged cell gives a BRMIX warning, as it starts from neutral atoms. Every run is a single point at a structure that r²SCAN relaxed in our DFT code, in a cell that a learned potential had quenched. A defect's structure is a minimum from a search about one site. It needn't be the lowest there, nor its charge the stable one. The cell has one defect for about 100 O, and a uniform background cancels any charge. Its O are matched to the perfect film's by the least movement, which also names any vacant site, and a distance from the defect is from the nearest of that site and its H. r²SCAN and LAK are meta-GGAs, and HSE06 is a screened hybrid. A shift is a core electron's binding energy, as XPS sees it, less its element's mean in the perfect cell. An initial-state shift has no hole, and is that of the depth of r²SCAN's 1s level, for the metals too. A shift with the hole comes from the cost in total energy of taking an electron from one atom's O 1s, In 3d, Ga 2p or Zn 2p shell and out of the cell, while the valence electrons relax, without spin, and the atoms and the other core electrons are held. That cost less the 1s level's depth is set against its mean over eight O, or two atoms of that metal, drawn at random from the perfect cell, and the difference is added to the initial-state shift. A defect's cell is aligned with the perfect one on the levels of the half of the atoms that lie furthest from the defect. The atoms described are any hydroxyl's O, the nearest metal to any H on metal and, where electrons are trapped, the nearby metal or pair of metals whose spheres gain most s electrons in r²SCAN. Beside an H, those must also match the metals that hold the electrons in our DFT code. If that leaves no O or no metal, the most changed one is added, which is that within 4 Å whose 1s level the defect moves most, up or down. In, Ga and Zn count as bonded to O within 2.65, 2.35 and 2.5 Å, and to H within 2.45, 2.2 and 2.25, and H to O within 1.3.", "film's_making": "The film is modelled by 8 cubic, periodic and stoichiometric cells of 180 atoms, with no surface and no hydrogen of their own. A learned potential cooled each from a melt, at 10 K/ps from 1,900 to 700 K, at no pressure. r²SCAN relaxed the cells to zero pressure, though a cube keeps a shear stress of about 1 GPa, and aged them: it put a vacancy (neutral, and +2) or a proton at each O, or a hydride beside each metal atom, relaxed, undid that and relaxed again, and kept any form that was over 0.04 eV lower with no O–O or metal–metal bond. A wider search can still find lower ones. A sputtered or ALD film isn't made so, and its structure may differ.", "known_errors": "An initial-state shift can have the wrong sign beside a defect: in our first 450 or so defects, r²SCAN's hole added 0.4 to 1.0 eV at a hydroxyl, and took 0.3 to 1.0 eV from a metal with trapped electrons, 0.2 ± 0.1 from a hydride's metal and 0.1 ± 0.2 from an O beside a vacancy. Beside a charged defect that was alone, with no free carriers, the shifts would be roughly 0.2 eV higher for each positive charge and lower for each negative one, which can be 100% of them, and that isn't added. The few drawn atoms leave the zero of the shifts with a hole unsure by about 0.04 eV, or 8% of a shift of 0.5 eV. In five defects' cells, a cutoff of 600 eV or four k-points moved r²SCAN's shifts by at most 0.01 eV, or 2% of their mean size. Between gases, such shifts were within about 5% of those of PySCF with all electrons, though each metal had only two or three gases. No larger cell was tried, and no second code has repeated a film.", "lab_check": "Against hydroxyls' measured O 1s shifts in eight crystalline hydroxides and oxyhydroxides, r²SCAN's were 14% (0.16 eV) off on average, mostly too small, which passes our bar of 25%. LAK's and HSE06's were 12% off. In amorphous InGaZnO₄, ZnGa₂O₄ and ZnAl₂O₄, seven separations of O 1s from a metal's line, less the same in that metal's own oxide, were 92% (0.23 eV) off in r²SCAN, which misses that bar, though the sources themselves scatter by 0.1 to 0.3 eV. The shifts of metal–metal bonds in GaSe and InSe had the right sign and were 33% too small, but are too few for a test. No shift at a vacancy or a hydride was checked.", "series": "XPS shifts: single H atoms in oxygen vacancies in amorphous In–Ga oxide (In:Ga = 1:2)", "cell": {"name": "cell 7, site 131", "atoms_with_no_defect": "In24 Ga48 O108", "side_Å": 13.11, "film's_density_g/cm³": 5.82}, "charge": "−1", "hydrogen_is": "H on metal", "metals_about_the_vacant_site_in_the_perfect_film": "InGa2", "atoms_within_4_Å_of_the_defect_or_described_below,_by_their_numbers_in_this_cell,_xyz_in_Å": "the vacant site: 1.56 -0.34 0.38; H 179: 0.00 0.00 0.00; Ga 43: 2.47 -1.02 -0.55; Ga 63: -0.56 -1.26 0.68; In 15: 2.04 0.61 1.55; O 133: 0.22 1.23 -1.97; O 146: -1.51 -1.46 -1.13; O 170: 0.11 -0.11 2.41; O 111: 0.12 2.18 1.18; Ga 25: -1.29 1.07 1.93; O 140: 1.21 -2.23 -1.43; In 3: -0.02 -0.85 -2.56; O 107: 2.79 0.12 -2.04; In 0: -0.83 2.54 -0.76; O 72: -2.32 1.51 0.33; O 120: -2.25 -0.83 1.56; O 166: 0.22 -2.86 1.07; O 164: 3.76 -0.89 2.33; O 127: 3.86 -2.32 -0.43; In 6: -3.21 -0.40 -0.48; Ga 38: 1.99 1.77 -2.13; O 79: 3.29 2.23 1.87; O 118: 2.52 2.92 -0.80; Ga 60: 1.08 -3.48 2.53; O 136: 5.25 0.69 0.07; Ga 65: 5.34 -0.57 1.46; O 100: 2.18 0.42 4.22", "about_this_form": ["A wider search in r²SCAN has since found a lower form at this site and charge.", "Its H is bonded as at charge +1, and metals nearby trap the two further electrons. Except in Ga-rich films with no In, such forms nearly always lie over their site's form at +1 in HSE06, even with the Fermi level at the conduction edge."], "atoms": [{"line": "O 1s of atom 120", "is": "the most changed O within 4 Å", "neighbours_(and_how_many_O_each_metal_has)": "Ga at 1.90 Å (4 O), Ga at 1.95 Å (4 O), Ga at 2.16 Å (5 O), In at 2.29 Å (6 O)", "from_the_defect_Å": 2.85, "in_the_perfect_film": "Ga at 1.83 Å (4 O), Ga at 1.93 Å (5 O), In at 2.11 Å (5 O)", "moved_from_there_Å": 0.48, "initial-state_shift_in_r²SCAN_eV": 0.72, "of_which_the_change_from_the_perfect_film_eV": 0.76, "shift_with_the_hole_eV": {"r²SCAN": 0.41, "LAK": 0.42, "HSE06": 0.43}}, {"line": "Ga 2p of atom 63", "is": "the nearest metal to an H on metal", "neighbours": "O at 1.82, 1.95, 2.05 and 2.18 Å; H at 1.54 Å; nearest metal Ga at 2.74 Å", "from_the_defect_Å": 1.54, "in_the_perfect_film": "O at 1.83, 1.83, 1.86 and 1.91 Å; nearest metal Ga at 2.93 Å", "moved_from_there_Å": 0.53, "initial-state_shift_in_r²SCAN_eV": 0.35, "of_which_the_change_from_the_perfect_film_eV": 0.05, "shift_with_the_hole_eV": {"r²SCAN": 0.09, "LAK": 0.14, "HSE06": 0.08}}, {"line": "In 3d of atom 15", "is": "a metal with a share of the trapped electrons", "neighbours": "O at 2.08, 2.23, 2.41 and 2.51 Å; nearest metal Ga at 2.69 Å", "from_the_defect_Å": 1.58, "in_the_perfect_film": "O at 2.03, 2.06, 2.25, 2.27, 2.29 and 2.52 Å; nearest metal Ga at 3.09 Å", "moved_from_there_Å": 0.57, "s_electrons_gained_in_r²SCAN": 0.12, "initial-state_shift_in_r²SCAN_eV": 0.21, "of_which_the_change_from_the_perfect_film_eV": 0.02, "shift_with_the_hole_eV": {"r²SCAN": -0.31, "LAK": -0.31, "HSE06": -0.34}}, {"line": "Ga 2p of atom 43", "is": "a metal with a share of the trapped electrons", "neighbours": "O at 1.90, 1.91 and 1.95 Å; nearest metal In at 2.69 Å", "from_the_defect_Å": 1.46, "in_the_perfect_film": "O at 1.81, 1.83, 1.83 and 1.86 Å; nearest metal Ga at 3.06 Å", "moved_from_there_Å": 0.37, "s_electrons_gained_in_r²SCAN": 0.1, "initial-state_shift_in_r²SCAN_eV": -0.07, "of_which_the_change_from_the_perfect_film_eV": 0.05, "shift_with_the_hole_eV": {"r²SCAN": -0.63, "LAK": -0.65, "HSE06": -0.64}}], "other_atoms_within_4_Å": {"columns": "the atom (and its neighbours), its distance from the defect in Å, its initial-state shift in r²SCAN, and the change in that from the perfect film, in eV", "rows": ["O 133 (In2Ga) 2.34 -0.23 0.07", "O 146 (In2Ga2, was In2Ga) 2.38 0.11 0.05", "O 170 (In2Ga2) 2.42 -0.09 -0.48", "O 111 (In2Ga2) 2.48 -0.36 -0.19", "Ga 25 (5 O) 2.56 0.40 0.21", "O 140 (In3Ga) 2.64 -0.16 -0.01", "In 3 (6 O) 2.70 0.00 0.04", "O 107 (InGa2) 2.75 -0.25 -0.17", "In 0 (5 O) 2.78 -0.15 -0.03", "O 72 (In3Ga) 2.78 0.39 0.21", "O 166 (InGa2) 2.94 0.74 0.19", "O 164 (InGa2) 2.99 -0.13 0.00", "O 127 (InGa2) 3.14 0.27 -0.26", "In 6 (6 O, was 5 O) 3.27 0.72 0.32", "Ga 38 (4 O) 3.31 -0.17 0.04", "O 79 (In3) 3.44 -0.78 -0.26", "O 118 (InGa2) 3.60 0.00 -0.04", "Ga 60 (4 O) 3.83 -0.07 0.05", "O 136 (InGa2) 3.84 0.54 -0.02", "Ga 65 (4 O) 3.93 0.42 0.04", "O 100 (In2Ga, was In3Ga) 3.96 0.21 -0.43"]}, "initial-state_shifts_in_r²SCAN_of_the_cell's_107_O": {"mean_change_from_the_perfect_film_of_the_15_within_4_Å_eV": -0.04, "greatest_eV": {"here": 1.16, "at_the_same_sites_in_the_perfect_film": 1.1}, "number_over_+0.8_eV": {"here": 2, "at_the_same_sites_in_the_perfect_film": 2}}, "rough_addition_to_the_shifts_beside_the_defect_if_it_were_alone,_with_no_background_or_free_carriers,_as_a_point_charge_in_the_film's_calculated_static_permittivity_eV": -0.2, "mean_seconds_for_one_hole_on_16_vCPUs,_with_the_last_two_starting_from_r²SCAN's_orbitals": {"the start in PBEsol": 243, "r²SCAN": 374, "LAK": 492, "HSE06": 2638}, "run_times": ["r²SCAN ground state, with core levels and field gradients, in VASP, 2 runs (180 atoms): 566 to 595 s each on 16 vCPUs (AMD EPYC, Intel Xeon).", "single points with a core hole in r²SCAN, then LAK, then HSE06, in VASP, 4 runs (180 atoms): 3,079 to 4,670 s each on 16 vCPUs (AMD EPYC, Intel Xeon).", "LAK ground state, with core levels and field gradients, in VASP (180 atoms): 1,340 s on 16 vCPUs (AMD EPYC).", "HSE06 ground state, with core levels and field gradients, in VASP (180 atoms): 3,995 s on 16 vCPUs (Intel Xeon)."]}